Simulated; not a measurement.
{"formula": "ZrVTe4", "space_group": "P2/m", "property": "band gap", "method": {"name": "HSE06, without phonons or spin–orbit coupling", "program": "dft", "known_error": "In our tests HSE06 left no gap in two magnets that are measured to have one of about 1 eV or more."}, "notes": ["The calculation keeps the crystal's symmetry, so it could miss a gap that needs orbitals or charges to order, or atoms to pair.", "The remaining notes are on the crystal's structure and ground state.", "r²SCAN+rVV10 can give a metal moments that are too large, or that the real one lacks, and can choose the wrong order."], "values": {"band_gap_eV": 0.0}, "structure": {"cell": {"a": 6.677, "b": 3.819, "c": 6.633, "beta": 90.16}, "sites": [["Zr", "1a", 0, 0, 0], ["V", "1e", 0.5, 0.5, 0], ["Te", "2m", 0.3467, 0, 0.7443], ["Te", "2n", 0.1777, 0.5, 0.2694]], "relaxed_in": "r²SCAN+rVV10", "starting_structure": "a calculated one, made by putting other elements into a structure from the Materials Project or the Crystallography Open Database and relaxing it with the learned potential PET-OMat"}, "ground_state": {"method": "r²SCAN+rVV10", "program": "dft", "energy_above_hull_meV_per_atom": 74, "band_gap_eV": 0.0, "band_gap_with_spin_orbit_eV": 0.0, "magnetic_order": "ferromagnetic"}, "notes_on_the_results": {"notes": ["Neither spin has a gap at the Fermi level in HSE06."]}, "run_times": {"this_property": ["HSE06 single point with band energies, 2 runs (6 atoms, 105 k-points, bands at 11 k-points, spin-polarised): 38 to 54 s each on 16 vCPUs (AMD EPYC).", "PBEsol+U single point, 6 runs (6 atoms, 18 k-points, spin-polarised): 3 to 16 s each on 4 vCPUs, summing to 42 s.", "PBEsol+U search for the lowest filling of the orbitals (6 atoms, 18 k-points, spin-polarised, light settings): 5 s on 4 vCPUs (AMD EPYC 9R45).", "Together these used 28 vCPU-minutes."]}}